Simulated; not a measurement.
{"formula": "LaPdSbO6", "space_group": "P-31c", "property": "Seebeck coefficient against doping and temperature", "of": {"carriers": "holes"}, "method": {"name": "Boltzmann equation at a constant relaxation time, on HSE06's bands with spin–orbit coupling, as our own script fitted them to its levels and r²SCAN's", "program": "The DFT code and BoltzTraP2 26.3.1", "known_error": "In our only tests with gaps over 1 eV in r²SCAN, on three oxides and TiCoSb, whose gaps reach 2.2 eV, it fell short of all 14 measured coefficients, typically by a third. Our checks add no k-points between the lines that a note describes, so a value can occasionally be off by several times what they show, above all where many bands cross near an edge, as in a supercell."}, "notes": ["Each mass is that of one parabolic band with as many holes and the same conductivity or Seebeck coefficient.", "The values without an axis are for grains of all orientations side by side.", "While one sign of carrier conducts, the coefficient depends on how the relaxation time changes with energy, and not on its length. The second set of values has scattering in proportion to the density of states, which in doped crystals missed measurements by more, nearly always falling short, and sometimes had the wrong sign.", "Doping only moves the Fermi level in the static crystal's bands, which is crude at 10²¹ per cm³. Phonon drag and polarons are left out, and whether the crystal can be so doped or so heated isn't calculated.", "The remaining notes are on the crystal's structure and ground state.", "In our tests on compounds of Rh, Ir, Pd, Pt or Au with oxygen or a halogen, the gap in r²SCAN was typically 30 to 50% narrower than HSE06's, which may itself be too wide."], "caution": "Some of these results are doubtful; see the notes after them.", "values": {"net_doping_per_cm3": [1e+18, 1e+19, 1e+20, 1e+21], "seebeck_coefficient_microvolt_per_K": {"300 K": [782, 583, 386, 196], "600 K": [844, 646, 447, 249], "900 K": [871, 672, 474, 275]}, "seebeck_coefficient_with_scattering_by_density_of_states_microvolt_per_K": {"300 K": [736, 537, 341, 166], "600 K": [828, 630, 432, 238], "900 K": [862, 663, 465, 267]}, "seebeck_coefficient_by_axis_microvolt_per_K": {"a": {"300 K": [797, 599, 401, 207], "600 K": [850, 651, 453, 254], "900 K": [873, 674, 476, 276]}, "c": {"300 K": [759, 561, 364, 177], "600 K": [834, 636, 438, 242], "900 K": [867, 668, 470, 272]}}, "conductivity_over_relaxation_time_1e18_per_ohm_m_s": {"300 K": [0.004, 0.04, 0.4, 3.7], "600 K": [0.0032, 0.032, 0.32, 3.1], "900 K": [0.0027, 0.027, 0.27, 2.6]}, "conductivity_over_relaxation_time_by_axis_1e18_per_ohm_m_s": {"a": {"300 K": [0.0036, 0.035, 0.35, 3.5], "600 K": [0.0031, 0.03, 0.3, 3.0], "900 K": [0.0026, 0.026, 0.26, 2.5]}, "c": {"300 K": [0.005, 0.05, 0.49, 4.2], "600 K": [0.0035, 0.035, 0.34, 3.3], "900 K": [0.0028, 0.028, 0.28, 2.7]}}, "fermi_level_below_the_valence_band_top_eV": {"300 K": [-0.17, -0.11, -0.05, 0.01], "600 K": [-0.4, -0.28, -0.16, -0.04], "900 K": [-0.65, -0.47, -0.29, -0.1]}, "conductivity_mass_in_electron_masses": {"300 K": [7.0, 7.0, 7.1, 7.6], "600 K": [8.8, 8.8, 8.9, 9.2], "900 K": [11, 11, 11, 11]}, "seebeck_mass_in_electron_masses": {"300 K": [9.3, 9.3, 9.3, 9.3], "600 K": [7.5, 7.5, 7.5, 7.3], "900 K": [6.2, 6.2, 6.2, 6.0]}, "highest_power_factor_over_relaxation_time_1e10_W_per_m_K2_s": {"300 K": 14, "600 K": 19, "900 K": 20}, "doping_at_that_power_factor_per_cm3": {"300 K": 1e+21, "600 K": 1e+21, "900 K": 1e+21}, "seebeck_coefficient_at_that_power_factor_microvolt_per_K": {"300 K": 196, "600 K": 249, "900 K": 275}, "gap_of_these_bands_eV": 3.59}, "structure": {"cell": {"a": 5.232, "c": 10.473}, "sites": [["La", "2b", 0, 0, 0], ["Pd", "2c", "1/3", "2/3", 0.25], ["Sb", "2d", "2/3", "1/3", 0.25], ["O", "12i", 0.0012, 0.3673, 0.6446]], "relaxed_in": "r²SCAN", "starting_structure": "a guess, made by putting other elements into another crystal's structure, and relaxing or resizing it with learned potentials"}, "ground_state": {"method": "r²SCAN", "program": "dft", "energy_above_hull_meV_per_atom": 0, "magnetic_order": "none"}, "notes_on_the_results": {"notes": ["The holes are so heavy that they may hop rather than move in bands, which the calculation assumes.", "The bands are r²SCAN's, corrected by a fit to HSE06's own levels at 34 k-points. Near the edges the fit misses a point that is left out of it by about 4 meV, on average.", "The bands have a gap of 3.59 eV. HSE06 places f bands only roughly, so these results would be unreliable if the narrow f bands of La lay near a band edge, which this calculation doesn't tell.", "Within 0.3 eV of their top, the valence bands have maxima at a point near k = (0.67, −0.33, 0.33) (2 valleys), at L (one valley, 0.05 eV lower), at a point near k = (0.4, 0.19, 0.17) (6 valleys, 0.19 eV lower), at M (one valley, 0.24 eV lower) and further off at other points. Here k is in the reciprocal axes of the conventional cell. Valleys with a barrier of under 15 meV between them count as one. Where two bands cross, the interpolation can make the crossing look like a valley.", "The sums count the calculated bands' states within 1.2 eV of the band edges, with BoltzTraP2's limit on the Fermi function's argument (fd._FD_XMAX) set to 60. For the second set, our script finds the mean squared velocity at each energy in bins of 0.005 meV, on up to eight randomly shifted k-meshes.", "BoltzTraP2 interpolated the bands from 148 k-points that symmetry leaves distinct, and misses further points near the edges by about 3 meV. The crystal's lattice planes lie up to 10.5 Å apart, so each k-point near a band edge was put on a line of 16 across the zone, at right angles to those planes. As a check, the sums were repeated with lines of half as many, and with a Fourier series that is smoother from one line to the next, each time with other random shifts. That changes the given tables of Seebeck coefficients and conductivities by 3% or less, with a coefficient's size taken as at least 86 μV/K and at most 500.", "The highest power factor is sought among the dopings of 10¹⁷ to 10²¹ per cm³ that give the coefficient the carriers' own sign, and leave the Fermi level within 0.5 eV of the gap. At 300, 600 and 900 K it is still rising at one of those limits."]}, "run_times": {"this_property": ["r²SCAN+SOC single point with band energies, 4 runs (18 atoms, 48 k-points): from 15 s (bands at 24 k-points) to 19 s (bands at 19 k-points) on 16 vCPUs, summing to 68 s.", "Gaussian-process model of a hybrid's correction to the bands, 3 runs: 1 s each on 4 vCPUs (Intel Xeon), summing to 3 s.", "HSE06+SOC single point with band energies, 3 runs (18 atoms, 32 k-points, light settings): from 80 s to 2.1 min (both of those: bands at 9 k-points) on 32 vCPUs (AMD EPYC), summing to 4.8 min.", "r²SCAN+SOC single point with band energies, 2 runs (18 atoms, 48 k-points): 39 s (bands at 57 k-points) and 49 s (bands at 58 k-points) on 16 vCPUs (Intel Xeon).", "BoltzTraP2, band interpolation and Boltzmann transport, 3 runs (18 atoms, 18 bands): from 35 s (76 irreducible k-points) to 49 s (148 irreducible k-points) on 4 vCPUs (Intel Xeon), summing to 2.1 min.", "BoltzTraP2, band interpolation and search for valleys (18 atoms, 18 bands, 39 irreducible k-points): 2 s on 4 vCPUs (Intel Xeon).", "Together these used 3.4 vCPU-hours."]}}